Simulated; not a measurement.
{"formula": "Ti5Zn2", "space_group": "C2/m", "property": "magnetic moments under pressure", "method": {"name": "r²SCAN, from cells of slightly less and more volume with the shape and atoms relaxed, at 0 K", "program": "dft", "known_error": "In our tests of r²SCAN on three strongly magnetic metals, the net moment's fall with pressure was within 12% of the measured one in two of them, but three times too small in YFe₂, and in 29 crystals whose d ln m/d ln V was 1 or more, another meta-GGA found no magnetic order in half, and typically differed by a factor of two in the rest."}, "caution": "The crystal's structure or ground state is in some doubt; see the notes after the results.", "values": {"log_moment_slope_with_log_volume": 5.17, "hydrostatic_bulk_modulus_GPa": 115}, "structure": {"cell": {"a": 10.985, "b": 3, "c": 7.122, "beta": 103.42}, "sites": [["Ti", "2a", 0, 0, 0], ["Ti", "4i", 0.1385, 0, 0.44], ["Ti", "4i", 0.279, 0, 0.8426], ["Zn", "4i", 0.4319, 0, 0.2696]], "relaxed_in": "r²SCAN", "starting_structure": "a calculated one from the Alexandria database"}, "ground_state": {"method": "r²SCAN", "program": "dft", "energy_above_hull_meV_per_atom": 48, "magnetic_order": "ferrimagnetic", "kind_of_order_is_decided_in_this_method": false}, "notes_on_the_results": {"notes": ["With 2% less and more volume (steps of 0.02 in ln V), and the shape and atoms relaxed, in the same magnetic order, the pressure changes by +2.39 and −2.20 GPa, which is a bulk modulus of 115 GPa. Each 1% of volume changes a by 0.35%, b by 0.35% and c by 0.31%, and the angles too.", "The integral of the spin density's size, which is 0.25 μB per atom, changes by −10.08% when squeezed and by +10.60% when stretched, so d ln m/d ln V is 5.17. The net moment changes by −0.049 and +0.049 μB per formula unit.", "The remaining notes are on the crystal's structure and ground state.", "The magnetic order is undecided, since the lowest states are too close to rank with confidence. DFT often gives a metal weak moments that the real one lacks, so this one's may not be real.", "In its magnetic order, a distortion strains the crystal by up to 0.5% and shifts atoms by up to 0.01 Å, which is averaged out in the structure that is given."]}, "run_times": {"this_property": ["r²SCAN relaxation in a fixed cell, 11 runs (14 atoms, 420 k-points, spin-polarised): from 1.7 min (3 steps) to 15 min (5 steps) on 16 vCPUs, summing to 70 min."]}}